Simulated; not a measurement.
{"formula": "Li2ZnGe", "space_group": "P6_3/mmc", "property": "orbital make-up of the electronic states", "method": {"name": "r²SCAN, with Löwdin's projections of the states", "program": "our DFT code", "known_error": "In our tests on 61 crystals, our DFT code and VASP agreed within 0.05 eV on a centre and 1 point on a share nine times in ten, but another choice of orbitals often changes a share by 10 to 60% of itself, and typically moves a centre by 0.1 eV, or by 0.3 for an early metal's d and 0.7 for a metal's p."}, "notes": ["Our DFT code projects the states on free atoms' orbitals, made orthogonal by Löwdin's method, and our own script averages over energy, so counts and shares are approximate.", "A shell's centre is the mean energy of the middle 80% of its filled states, over all its element's atoms, and its marks are the means around their 10% and 90% points. Its count includes its share of the bonds, so a formally empty shell has one too.", "In our tests against measurement (in arXiv:1505.05245 and arXiv:2007.11150), r²SCAN put the d states of Zn and Cd 1.6 to 3.2 eV too high.", "Energies are from the Fermi level, and states are counted down to −17 eV. A shell may have gaps between its marks, so its centre is a mean and needn't be a level. Weight in a distant band can pull a mark far out, and the centre too.", "Densities of states are of both spins, and are converged to about 5%, except beside narrow peaks and in dips. Those at the Fermi level are averaged over about 0.1 eV, so beside a steep edge they take in its tail.", "The rest of the states lies in shells that aren't named, such as most elements' outer s, or in no orbital, as between the atoms. Most metals' empty p shells aren't projected on, so their neighbours' counts and shares take in part of that weight."], "values": {"filled_shells": {"Zn 3d": {"electrons_per_atom": 10.0, "centre_eV": -7.75, "lower_mark_eV": -8.0, "upper_mark_eV": -7.4}, "Ge 4s": {"electrons_per_atom": 1.6, "centre_eV": -8.89, "lower_mark_eV": -10.1, "upper_mark_eV": -4.3}, "Ge 4p": {"electrons_per_atom": 4.3, "centre_eV": -2.56, "lower_mark_eV": -5.4, "upper_mark_eV": -1.1}}, "states_at_the_fermi_level_per_eV_per_atom": 0.078, "mean_states_per_eV_per_atom_in_ranges_from_the_fermi_level": {"−1.5 to 0 eV": 0.2, "−0.3 to 0 eV": 0.092, "0 to 0.3 eV": 0.064, "0 to 1.5 eV": 0.11}, "shares_at_the_fermi_level_percent": {"Ge 4p": 62, "Zn 3d": 2, "Ge 4s": 1, "the rest": 35}, "states_at_the_fermi_level_per_eV_per_atom_of_its_element": {"Zn 3d": 0.007, "Ge 4s": 0.002, "Ge 4p": 0.19}}, "structure": {"cell": {"a": 4.254, "c": 8.253}, "sites": [["Li", "4f", "1/3", "2/3", 0.5834], ["Zn", "2b", 0, 0, 0.25], ["Ge", "2c", "1/3", "2/3", 0.25]], "relaxed_in": "r²SCAN", "starting_structure": "a calculated one from the Materials Project"}, "ground_state": {"method": "r²SCAN", "program": "our DFT code", "energy_above_hull_meV_per_atom": 0, "magnetic_order": "none"}, "notes_on_the_results": {"notes": ["Within 1.5 eV of the Fermi level the density of states, per eV and atom and averaged over about 0.1 eV, is highest (0.54) at the lower end of that range. Within 1.5 eV of the Fermi level it is lowest (0.046) at +0.35 eV.", "The remaining notes are on the crystal's structure and ground state.", "The crystal's relaxation began in space group P-3m1 with 16 atoms in the primitive cell, and ended within 0.03 Å of the higher symmetry of space group P6_3/mmc."]}, "run_times": {"this_property": ["Our DFT code, r²SCAN single point with density of states (8 atoms, 500 k-points, 2,592-point k-mesh for the density of states): 32 s on 4 vCPUs (AMD EPYC)."]}}